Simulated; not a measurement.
{"film": "amorphous Y₂O₃", "guest": "Ni", "method": "Plane-wave PAW DFT in our DFT code, at Γ, in fixed periodic cells with one added atom of the guest. Many starts were proposed by a learned potential, and r²SCAN found every structure here, with a cutoff of 330 eV, coarse grids and a held total spin. Energies are single points at those structures, with a free spin and the program's search for lower electronic states, in r²SCAN, r²SCAN+rVV10 and PBEsol at 570 eV, and in HSE06 and DD-PBE0 at 510 eV. (The cutoffs are smooth, and the program's warnings quote their upper ends, 10% higher.) Another method may prefer another site, spin or path than r²SCAN's. DD-PBE0 is PBE0 with 1/ε∞ of exact exchange, here 0.26. A full shell with a wide gap was tested for a magnetic state only in r²SCAN. There is no spin–orbit coupling, and no thermal or zero-point term. A cell's highest filled and lowest empty Kohn–Sham levels are given where they lie at the guest, shifted for its images, which can put them outside the gap.", "cells": "The film is modelled by 6 periodic cells, with no surface, which were chosen from 12 for a low energy and a wide gap. First the learned potential PET-MAD-S 1.6 quenched them from the melt at a median rate of about 600 K/ps, with springs to keep hot anions from pairing. r²SCAN, in an earlier build of our DFT code, then aged each by keeping whichever of over 100 local disturbances lowered it, and r²SCAN+rVV10 relaxed it to zero stress. This record uses 1 of them. Cell 1 is left out, as its film partly crystallised during the searches.", "check_against_measurements": "We found no measured energy of solution or charge level to check these against. Ten ions' bonds in silica, two silicate glasses and As₂Se₃ were a mean of 3.7% from those in X-ray absorption, and mostly too long, which missed our mark of 3%. The measured ions have compensating charges nearby, which these lack, and six are in a glass of another composition.", "known_errors": "Cells scatter by a median 0.14 eV, and in 10 trials another seed's first search moved the stablest energy by a mean of 0.15 eV (each about 6% of a typical one), and at worst by 0.65 eV. In cells four times as large, 9 energies at charge +1 moved by a mean of 0.02 eV (about 1%), 16 at +2 by 0.10 eV (2%), and 10 at higher charges by 0.25 eV (5%), and at worst by 0.53 eV. About a tenth of charged sites have a potential that is centred away from the guest, and can be further off. VASP's r²SCAN, at the same structures, differed from 21 energies of solution by a mean of 0.04 eV (1.5%). A search twice as hard found a site over 0.1 eV lower for 16 of 81 charges, and ended that much higher for 3. Real films have rarer and deeper sites, and other defects, than a few small cells do, and their density may differ.", "film_alone": {"atoms_in_a_cell": {"O": 63, "Y": 42}, "density_g_per_cm3": 5.19, "r²SCAN_permittivity_at_Γ_as_a_median_of_three_cells": {"static": 17.87, "optical": 3.85}, "gap_at_Γ_eV": {"r²SCAN": 4.22, "r²SCAN+rVV10": 4.15, "PBEsol": 3.64, "HSE06": 5.21, "DD-PBE0": 6.03}}, "definitions": "An energy of solution is that of moving one atom from its own crystal (ferromagnetic fcc Ni, relaxed in each semilocal method on a dense mesh), or from the vacuum, to the lowest site found in a cell. Any electrons go to or from the middle of that method's gap. A real contact sets another Fermi level, and each eV higher adds the charge × 1 eV, so a negative energy needn't mean that the metal dissolves. A charge is the whole cell's, and needn't be the guest's oxidation state. Its images are corrected by Kumagai and Oba's scheme. Charges from −1 to +3 were tried. A learned potential relaxed over 100 starts in a cell, in its voids and its bonds, and at each charge r²SCAN relaxed the lowest few and some others. In cell 1 r²SCAN also started from low sites found there for Al, Co and Cu. In cell 2 r²SCAN also started from low sites found there for Rh. The guest replaces no atom, so a slow reaction with the film could end lower. A charge has values only if r²SCAN leaves no loose electron, hole or spin in the film in at least half of the cells, though the film's own bonds may take up or give a pair of electrons. A level under 0 or over the gap lies in a band. Two of the film's atoms count as bonded up to 0.33 Å over their covalent radii's sum, unless both are Si, Ge, B or P and they share two or more N, O or C neighbours. A bond is listed as broken or made only if their distance also changes by over 0.5 Å, and a metal's contacts with metals, Si or Ge aren't listed.", "stablest_charge_at_mid-gap": {"r²SCAN": "+1", "r²SCAN+rVV10": "+1", "PBEsol": "+1", "HSE06": "+2", "DD-PBE0": "+2"}, "references'_moments_μB": {"the_free_atom": 2.0, "an_atom_of_its_crystal": {"r²SCAN": 0.7, "r²SCAN+rVV10": 0.7, "PBEsol": 0.6}}, "mean_charge_levels_over_the_valence_edge_eV": {"r²SCAN": {"+3/+2": 0.52, "+2/+1": 1.97, "+1/0": 2.54, "0/−1": 3.85}, "r²SCAN+rVV10": {"+3/+2": 0.53, "+2/+1": 1.96, "+1/0": 2.54, "0/−1": 3.82}, "PBEsol": {"+3/+2": 0.25, "+2/+1": 1.77, "+1/0": 1.9, "0/−1": 3.5}, "HSE06": {"+3/+2": 0.94, "+2/+1": 2.62, "+1/0": 3.58, "0/−1": 4.65}, "DD-PBE0": {"+3/+2": 1.36, "+2/+1": 3.06, "+1/0": 4.06, "0/−1": 5.11}}, "methods_agree_on": {"the_stablest_charge": false, "the_sign_from_its_crystal": true, "the_sign_from_the_free_atom": true}, "by_charge": {"−1": {"mean_from_its_crystal_eV": {"r²SCAN": 2.94, "r²SCAN+rVV10": 2.86, "PBEsol": 2.8}, "mean_from_the_free_atom_eV": {"r²SCAN": -1.65, "r²SCAN+rVV10": -1.99, "PBEsol": -2.66, "HSE06": -0.32, "DD-PBE0": -0.26}, "r²SCAN_lowest_sites": {"cell 2": {"charge_correction_in_that_eV": 0.1, "film's_bonds_changed": {"broken": {"Y–O": 7}, "made": {"Y–O": 7}}, "neighbours_Å": "O 1.84, O 1.85, Y 2.60, Y 2.95", "guest's_Bader_charge_e": -0.24, "cell's_moment_μB": 1.0, "guest's_Hirshfeld_moment_μB": 0.02}}}, "0": {"mean_from_its_crystal_eV": {"r²SCAN": 1.21, "r²SCAN+rVV10": 1.11, "PBEsol": 1.12}, "mean_from_the_free_atom_eV": {"r²SCAN": -3.38, "r²SCAN+rVV10": -3.74, "PBEsol": -4.34, "HSE06": -2.36, "DD-PBE0": -2.35}, "r²SCAN_lowest_sites": {"cell 2": {"film's_bonds_changed": {"broken": {"Y–O": 6}, "made": {"Y–O": 6}}, "guest's_Bader_charge_e": 0.02, "cell's_moment_μB": 0, "highest_filled_level": {"over_the_film's_valence_edge_eV": 2.26, "share_on_the_guest": 0.83}}}}}, "doubts": ["Some of these results are doubtful; see the notes after them."], "notes_on_the_results": {"doubts": ["At charge −1 in cell 2, the program questions the state or energy in r²SCAN+rVV10 and PBEsol (unconfirmed_state).", "At charge −1 in cell 2, the film ends 0.11 eV lower in r²SCAN once the guest is taken out again, and that gain isn't counted.", "At charge 0 in cell 2, the film ends 0.11 eV lower in r²SCAN once the guest is taken out again, and that gain isn't counted.", "At charge +1 in cell 2, the film ends 0.11 eV lower in r²SCAN once the guest is taken out again, and that gain isn't counted."]}, "run_times": ["the guest's starting places, by geometry alone: 13 s on 4 vCPUs (Intel Xeon).", "relaxations with a learned potential, and not DFT, 10 runs (106 atoms): 7 to 15 s each on one shared H100.", "relaxations at each charge, in r²SCAN at the searches' cutoff, in our DFT code (106 atoms): 266 s on one H100.", "relaxations at each charge, in r²SCAN at the searches' cutoff, in our DFT code, 6 runs (106 atoms): 503 to 3,095 s each on 4 vCPUs (AMD EPYC, AMD EPYC 9755).", "single points in r²SCAN, then r²SCAN+rVV10, then PBEsol, with the search for lower states, in our DFT code, 6 runs (105 to 106 atoms): 120 to 645 s each on 8 vCPUs (AMD EPYC, AMD EPYC 9755, Intel Xeon 6975P-C).", "single points in HSE06, then DD-PBE0, with the search for lower states, in our DFT code (105 atoms): 14 s on one H200.", "relaxations of the film with the guest taken out, in r²SCAN at the searches' cutoff, in our DFT code (105 atoms): 600 s on 4 vCPUs (AMD EPYC 9755).", "single points in r²SCAN, with the search for lower states, in our DFT code (105 atoms): 366 s on 8 vCPUs (AMD EPYC 9755).", "single points in HSE06, then DD-PBE0, with the search for lower states, in our DFT code, 5 runs (106 atoms): 32 to 83 s each on one H100.", "the free atom in r²SCAN, in our DFT code (1 atoms): 366 s on 8 vCPUs (AMD EPYC).", "the free atom in r²SCAN+rVV10, in our DFT code (1 atoms): 402 s on 8 vCPUs (AMD EPYC).", "the free atom in PBEsol, in our DFT code (1 atoms): 344 s on 8 vCPUs (AMD EPYC).", "the free atom in HSE06, in our DFT code (1 atoms): 171 s on 8 vCPUs (AMD EPYC).", "the free atom in DD-PBE0, in our DFT code (1 atoms): 549 s on 8 vCPUs (AMD EPYC).", "the guest's own crystal, relaxed in r²SCAN, in our DFT code (1 atoms): 9 s on 8 vCPUs (AMD EPYC).", "the guest's own crystal, relaxed in r²SCAN+rVV10, in our DFT code (1 atoms): 8 s on 8 vCPUs (AMD EPYC).", "the guest's own crystal, relaxed in PBEsol, in our DFT code (1 atoms): 8 s on 8 vCPUs (AMD EPYC)."]}